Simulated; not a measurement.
{"formula": "CoCl2", "space_group": "R-3m", "property": "relaxed structure and ground state", "method": {"name": "BLYP", "program": "dft", "in_general": "The crystal is relaxed with density functional theory in a plane-wave PAW code, using BLYP, a GGA functional, with spin. DFT starts from a learned potential's guess (PET-MAD or PET-OMat) where that lies near the starting structure, and from the starting structure too where the guess goes far. A few collinear magnetic orders are tried wherever a moment survives, and the relaxation keeps the starting symmetry unless such an order lowers it. All this is at 0 K, for perfectly ordered crystals, without zero-point energy, spin–orbit coupling, a Hubbard U or long-range dispersion forces."}, "caution": "Some of these results are doubtful; see the notes after them.", "values": {"volume_Å3_per_atom": 37.67, "density_g_per_cm3": 1.91, "formation_energy_eV_per_atom": -0.67, "band_gap_eV": 0.51, "least_direct_gap_eV": 0.53, "magnetic_order": "ferromagnetic", "net_spin_moment_μB_per_formula_unit": 3.0, "largest_atomic_spin_moment_μB": 2.52}, "structure": {"cell": {"a": 3.649, "c": 29.403}, "sites": [["Co", "3a", 0, 0, 0], ["Cl", "6c", 0, 0, 0.2881]], "relaxed_in": "BLYP", "starting_structure": "a measured one from the Crystallography Open Database", "before_relaxation": {"space_group": "R-3m", "cell": {"a": 3.543, "c": 17.431}, "sites": [["Co", "3a", 0, 0, 0], ["Cl", "6c", 0, 0, 0.25]]}}, "measured": ["The calculation began from the structure of COD 1011293 (Zeitschrift für Kristallographie 88, 136, 1934)."], "notes_on_the_results": {"notes": ["Relaxed CoCl₂: space group R-3m, 3 atoms in the primitive cell, 37.67 Å³ per atom, 1.91 g/cm³", "Neighbours: Co has 6 Cl at 2.49 Å [CoCl₆ octahedron, angles 86 to 94°]. Cl has 3 Co at 2.49 Å. The shortest Co–Co distance is 3.65 Å.", "The strongest bonds, judged by their lengths, form layers, and the shortest contact between those is Cl–Cl at 7.45 Å.", "DFT ends in this structure both from the starting structure and from a learned potential's guess.", "Formation energy: −0.670 eV per atom, from ferromagnetic hcp Co (space group P6_3/mmc) and Cl₂ molecules.", "Magnetism: undecided, since the lowest states are too close to rank with confidence. One has opposed spins and no net moment, and the results here are for another, which is ferromagnetic, with a net moment of 3.00 μB per formula unit (μ₀M = 0.309 T). The moments within atomic spheres, whose radii are about 0.4 of each atom's shortest bond and so grow with it, are Co 2.52, Cl 0.18 μB.", "This is the lowest state found from 12 collinear starts. On the structure relaxed from parallel spins, rougher runs with fewer k-points give the states these energies in meV per Co, by the share of Co–Co pairs that are opposed: none at 3.65 Å and half at 10.02 Å, 0.0; none at 3.65 Å and all at 10.02 Å, 0.0; parallel, 0; 1/3 at 3.65 Å and 1/6 at 10.02 Å, +1.0. With the full k-points, and relaxed only where that promised a gain, the best other state lies within 0.1 meV per Co of it. The list leaves out further states, from +5.9 up.", "Band gap (BLYP): 0.51 eV, indirect, from the zone-boundary point k = (0.5, 0, 0.5) to a point near k = (0.33, 0.33, 0). Both edges belong to the minority spin. The least direct gap within one spin is 0.53 eV, at a point near k = (0.3, 0.35, 1). Here k is in the reciprocal axes of the conventional cell."], "on_the_method": {"caveats": ["Its layers, chains or molecules are all but unbound in this functional, so its volume probably depends on where the relaxation stopped."]}}, "run_times": {"this_calculation": ["BLYP single point, 21 runs: from 1 s (3 atoms, 98 k-points, light settings) to 27 s (12 atoms, 64 k-points, spin-polarised, light settings) on 4 vCPUs (Intel Xeon), summing to 2.9 min.", "BLYP single point, 2 runs (6 atoms, 128 k-points, spin-polarised, light settings): 24 to 29 s each on 16 vCPUs (Intel Xeon).", "BLYP relaxation, unconverged (3 atoms, 256 k-points, spin-polarised, 30 steps): 75 s on 4 vCPUs (Intel Xeon).", "BLYP relaxation, 6 runs (3 atoms, spin-polarised): from 5 s (196 k-points, 2 steps) to 98 s (256 k-points, 28 steps) on 4 vCPUs (Intel Xeon), summing to 2.5 min.", "BLYP relaxation, 2 runs (12 atoms, spin-polarised): 30 s (100 k-points, 2 steps) and 39 s (120 k-points, 4 steps) on 16 vCPUs (Intel Xeon).", "BLYP single point with band energies, 2 runs (3 atoms, 432 k-points, spin-polarised): 9 s (bands at 48 k-points) and 13 s (bands at 129 k-points) on 4 vCPUs (Intel Xeon).", "Together these used 60 vCPU-minutes."]}}